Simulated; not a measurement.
{"formula": "Ag4CdSi2S7", "space_group": "Cc", "property": "electric field gradients and quadrupole couplings", "method": {"name": "r²SCAN", "program": "dft", "known_error": "In our tests on 74 crystals, 83 quadrupole couplings of various elements lay typically 10% from the measured ones, and within 25% four times in five, though small ones can be far off."}, "notes": ["The gradients are for atoms at rest. Vzz is the tensor's principal value of largest size. A coupling is the size of eQVzz/h, for the isotope's tabulated quadrupole moment Q (Stone, IAEA, INDC(NDS)-0833, 2021). A site's number counts its element's sites in the structure's order.", "The remaining notes are on the crystal's structure and ground state.", "r²SCAN puts Cu's and Ag's filled d levels too high, so such a compound's gap is typically 0.6 to 1.1 eV too narrow, and can close."], "caution": "Some of these results are doubtful; see the notes after them.", "values": {"sites": {"Ag1": {"Vzz_1e21_V_per_m2": 6.54, "asymmetry": 0.65}, "Ag2": {"Vzz_1e21_V_per_m2": -6.71, "asymmetry": 0.85}, "Ag3": {"Vzz_1e21_V_per_m2": 3.48, "asymmetry": 0.43}, "Ag4": {"Vzz_1e21_V_per_m2": 5.0, "asymmetry": 0.33}, "Cd": {"Vzz_1e21_V_per_m2": 8.09, "asymmetry": 0.21}, "Si1": {"Vzz_1e21_V_per_m2": 3.47, "asymmetry": 0.44}, "Si2": {"Vzz_1e21_V_per_m2": 2.03, "asymmetry": 0.32}, "S1": {"Vzz_1e21_V_per_m2": 8.68, "asymmetry": 0.54, "Vzz_axis": "at 13° to its shortest bond (to Si)", "isotope": "33S", "quadrupole_coupling_size_MHz": 14.6, "highest_NQR_line_MHz": 7.63}, "S2": {"Vzz_1e21_V_per_m2": 8.66, "asymmetry": 0.18, "Vzz_axis": "towards a neighbouring Si", "isotope": "33S", "quadrupole_coupling_size_MHz": 14.5, "highest_NQR_line_MHz": 7.3}, "S3": {"Vzz_1e21_V_per_m2": 9.83, "asymmetry": 0.13, "Vzz_axis": "towards a neighbouring Si", "isotope": "33S", "quadrupole_coupling_size_MHz": 16.5, "highest_NQR_line_MHz": 8.27}, "S4": {"Vzz_1e21_V_per_m2": -11.5, "asymmetry": 0.65, "Vzz_axis": "at 89° to its shortest bond (to Si)", "isotope": "33S", "quadrupole_coupling_size_MHz": 19.3, "highest_NQR_line_MHz": 10.3}, "S5": {"Vzz_1e21_V_per_m2": 10.0, "asymmetry": 0.33, "Vzz_axis": "towards a neighbouring Si", "isotope": "33S", "quadrupole_coupling_size_MHz": 16.9, "highest_NQR_line_MHz": 8.58}, "S6": {"Vzz_1e21_V_per_m2": 9.42, "asymmetry": 0.43, "Vzz_axis": "towards a neighbouring Si", "isotope": "33S", "quadrupole_coupling_size_MHz": 15.8, "highest_NQR_line_MHz": 8.15}, "S7": {"Vzz_1e21_V_per_m2": 11.2, "asymmetry": 0.51, "Vzz_axis": "towards a neighbouring Si", "isotope": "33S", "quadrupole_coupling_size_MHz": 18.9, "highest_NQR_line_MHz": 9.83}}}, "structure": {"cell": {"a": 17.219, "b": 6.712, "c": 10.566, "beta": 93.35}, "sites": [["Ag", "4a", 0, 0.1034, 0], ["Ag", "4a", 0.0675, 0.2875, 0.3618], ["Ag", "4a", 0.219, 0.3033, 0.077], ["Ag", "4a", 0.2705, 0.1688, 0.46], ["Cd", "4a", 0.426, 0.1659, 0.1719], ["Si", "4a", 0.1362, 0.1856, 0.7157], ["Si", "4a", 0.3457, 0.3276, 0.7883], ["S", "4a", 0.0475, 0.3237, 0.8185], ["S", "4a", 0.1088, 0.1121, 0.1717], ["S", "4a", 0.1591, 0.3472, 0.5535], ["S", "4a", 0.2416, 0.1769, 0.8528], ["S", "4a", 0.3173, 0.3661, 0.2633], ["S", "4a", 0.3861, 0.1952, 0.6218], ["S", "4a", 0.4312, 0.2795, 0.9381]], "relaxed_in": "r²SCAN", "starting_structure": "a guess, made by putting other elements into another crystal's structure, and relaxing or resizing it with learned potentials"}, "ground_state": {"method": "r²SCAN", "program": "dft", "energy_above_hull_meV_per_atom": 5, "magnetic_order": "none"}, "notes_on_the_results": {"notes": ["By Löwdin's projections, S4's p orbital along the axis of Vzz holds 1.79 electrons, and the two across it 1.45 each on average; S5's p orbital along the axis of Vzz holds 1.40 electrons, and the two across it 1.74 each on average; S7's p orbital along the axis of Vzz holds 1.40 electrons, and the two across it 1.76 each on average. These counts move charge from anions to cations, so they compare only between sites with like neighbours, and to about 0.03 electron. In our tests such counts followed large changes of a gradient, but not always those of about 10%.", "Where the asymmetry is near 1, Vzz's sign and axis say little."]}, "run_times": {"this_property": ["r²SCAN single point with electric field gradients (28 atoms, 72 k-points): 24 s on 16 vCPUs (AMD EPYC).", "r²SCAN single point (28 atoms, 72 k-points): 32 s on 16 vCPUs (AMD EPYC).", "Together these used 15 vCPU-minutes."]}}